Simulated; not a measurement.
{"material": "amorphous SiO₂/largely crystalline HfO₂ with an oxide layer of Mg", "family": "dipole layers between amorphous silica and largely crystalline hafnia", "design": {"dopant": "Mg", "codopant": null, "share": 50}, "added_cations_1e14_per_cm2": {"Mg": 7.26}, "method": "Learned potentials made this structure. NEP89 quenched the two films, and PET-MAD relaxed them, and then, with every mass set to 25 u, melted the middle of the stack at 5000 K, held it at 3200 K for 4.5 ps, cooled it to 1400 K in 9 ps and then to 100 K, and relaxed it. r²SCAN at 500 eV (PAW, Γ point, dipole correction) then relaxed it for up to 12 steps, towards 0.12 eV/Å. Atoms tagged 0 stayed where the potentials put them, and those tagged 2 moved as one body. A threshold shift is the vacuum step of a blank, which is the same stack with a layer of HfO₂, less this stack's.", "check_against_measurements": "This method missed its check: for six elements, differences between mean shifts were 0.32 V off, where 0.25 was allowed and predicting no change gives 0.44. That supports a large change's direction, and not its size. The other quantities are unchecked.", "limits": "There is no silicon channel, gate metal or fixed charge, and the layer was put at the interface by hand. The potentials have no explicit long-range electrostatics. PET-MAD's energies favour large dipoles more than r²SCAN's do, so it probably exaggerates differences between layers. The slab's free faces can set its gap.", "note": "This is one small glass. Its step scatters by about 0.8 V from glass to glass, so only the mean of many is a prediction. A state's shares are as the DFT code divides it among the atoms, and another division would give other shares.", "caution": "Some of these results are doubtful; see the notes after them.", "zero_of_the_shifts": "The blank only adds HfO₂ to HfO₂, which should shift nothing, yet its vacuum step lies 0.26 ± 0.05 V from that of the stack with no layer, for an unknown cause. So the zero of these shifts is unsure by about that much, and those from the blank were mostly more negative than the measured ones.", "threshold_shift_of_all_cells_V": {"mean": -0.404, "standard_error": 0.085, "cells": 128, "mean_from_the_stack_with_no_layer": -0.139}, "r2SCAN": {"vacuum_step_hafnia_less_silica_eV": -0.777, "slab_gap_eV": 4.313, "highest_filled_state_shares": {"Si": 0.01, "O": 0.95, "Hf": 0.03, "Mg": 0.02}, "lowest_empty_state_shares": {"Si": 0.09, "O": 0.57, "Hf": 0.27, "Mg": 0.06}, "threshold_shift_V": -0.823, "largest_force_left_eV_per_angstrom": 0.061, "dopants": {"Mg": {"effective_coordination_number": 4.44, "oxygen_bond_angstrom": 2.036, "share_of_its_oxygens_on_Si": 0.33, "share_of_its_oxygens_on_Hf": 0.78}}, "Si_O_Si_bridges": 41, "oxygens_on_one_Si": 13, "O_O_bonds": 0}, "structure_from_the_learned_potentials": {"cell_angstrom": [10.5, 10.5, 28.0], "elements": "Si Si Si Si O Si O O O O O O O O Si O Si O O O O Si Si O Si O Si Si O Si O Si O O Si O O Si Si O Si O O O Si O Si O O O O O O O O Si O O O Si O O O O O O Si O O O Si O O O O Hf Hf Hf O O Hf O Hf O Hf O O Hf O O Hf Hf O O Hf Hf O O Hf Hf O O O O Hf O O Hf O Hf O O Hf O O O O O O O Hf O O O O Hf Hf O O O O O Hf Hf O O O O O O O O Hf Hf O Mg Mg Mg Mg O O O Mg O Mg Mg O Mg O O", "tags": "1011010101001010100110011001000000101001000111001101111100101101010111101222222221111221111221211111112211122121212122121112112122111222121222221111111111111111", "positions_angstrom": [[4.04, 1.397, 11.289], [0.029, 0.477, 6.288], [4.547, 3.18, 16.472], [1.29, 1.087, 9.908], [0.359, 4.674, 5.649], [9.138, 2.475, 11.103], [9.82, 3.483, 7.671], [8.091, 1.273, 11.576], [0.684, 6.24, 7.859], [6.851, 9.252, 11.401], [0.181, 1.954, 5.637], [3.672, 9.9, 7.94], [0.136, 7.468, 10.104], [10.15, 7.222, 5.66], [4.471, 3.858, 9.575], [7.643, 7.976, 5.738], [10.358, 6.086, 9.247], [6.54, 6.491, 7.536], [8.519, 3.264, 5.368], [4.535, 10.172, 10.846], [3.445, 6.434, 14.118], [5.299, 6.483, 8.548], [2.772, 0.63, 7.339], [4.788, 7.784, 12.268], [8.18, 10.15, 11.396], [7.267, 3.893, 7.59], [9.726, 9.904, 8.809], [4.924, 6.466, 13.353], [4.418, 3.445, 8.04], [9.18, 8.419, 6.165], [9.658, 9.838, 5.489], [4.358, 3.107, 6.469], [4.987, 6.878, 5.457], [2.139, 1.494, 8.567], [1.918, 4.929, 11.051], [1.559, 10.446, 6.497], [3.957, 8.623, 15.548], [0.732, 6.16, 6.229], [6.57, 6.749, 5.948], [5.125, 8.0, 9.214], [3.713, 6.039, 6.12], [9.44, 8.628, 7.784], [3.912, 6.239, 7.724], [4.834, 2.411, 10.287], [3.993, 9.143, 9.378], [6.191, 6.977, 14.288], [8.556, 4.02, 8.545], [9.779, 0.637, 7.733], [1.522, 2.764, 17.486], [1.354, 8.759, 12.223], [2.232, 6.563, 5.727], [0.025, 1.944, 10.4], [5.384, 5.238, 9.617], [5.61, 10.052, 13.504], [8.336, 3.252, 9.933], [1.54, 7.876, 10.894], [7.074, 5.351, 5.297], [8.817, 5.601, 8.868], [9.516, 3.242, 12.444], [9.993, 3.36, 6.06], [0.49, 4.919, 10.222], [2.448, 1.168, 11.05], [3.708, 4.437, 5.772], [0.636, 10.105, 9.621], [3.584, 1.677, 6.38], [1.83, 4.253, 12.502], [7.146, 3.866, 5.966], [2.278, 6.488, 11.25], [2.619, 8.582, 9.907], [8.554, 9.953, 9.845], [5.439, 9.239, 12.133], [5.812, 2.971, 5.736], [4.479, 7.441, 18.17], [0.629, 6.498, 22.65], [7.632, 6.497, 22.643], [4.132, 10.379, 21.172], [5.881, 2.543, 22.273], [7.631, 10.381, 21.174], [5.881, 4.014, 20.88], [9.383, 6.542, 20.687], [9.38, 2.543, 22.279], [7.3, 2.193, 18.016], [4.025, 9.289, 17.444], [4.091, 0.053, 19.061], [0.222, 9.421, 13.682], [5.882, 6.541, 20.687], [9.382, 4.014, 20.889], [2.456, 1.404, 18.55], [5.015, 4.99, 12.776], [4.025, 5.163, 19.103], [8.292, 6.569, 15.004], [7.632, 5.128, 21.17], [7.627, 3.691, 22.7], [2.148, 5.69, 16.697], [0.632, 5.13, 21.175], [7.548, 3.038, 16.161], [2.439, 0.233, 16.898], [7.639, 5.195, 19.081], [0.471, 4.31, 16.738], [2.445, 7.351, 15.53], [0.614, 5.497, 18.913], [7.306, 7.225, 17.659], [2.378, 1.294, 20.69], [2.38, 9.267, 20.889], [9.139, 1.428, 18.496], [0.815, 8.453, 15.303], [2.152, 8.18, 17.644], [0.629, 10.381, 21.176], [5.883, 1.291, 20.69], [5.843, 5.897, 18.37], [2.377, 6.545, 20.692], [5.432, 4.521, 16.922], [4.131, 5.129, 21.171], [9.646, 8.332, 18.157], [4.133, 6.496, 22.645], [3.316, 3.24, 15.393], [9.38, 9.265, 20.884], [4.132, 3.688, 22.698], [5.942, 9.806, 16.954], [5.882, 9.263, 20.883], [7.942, 9.22, 17.338], [7.707, 10.441, 19.06], [8.015, 8.61, 15.408], [0.631, 1.248, 22.65], [7.956, 1.818, 14.674], [9.194, 6.463, 18.496], [2.381, 2.543, 22.276], [0.655, 0.379, 19.012], [7.63, 8.939, 22.7], [0.628, 8.941, 22.701], [9.684, 6.391, 13.707], [0.4, 3.52, 14.934], [2.529, 6.412, 18.58], [2.38, 7.793, 22.277], [4.132, 8.938, 22.699], [0.631, 3.691, 22.703], [5.661, 2.331, 15.629], [7.631, 1.248, 22.649], [9.661, 5.938, 16.607], [4.13, 1.246, 22.644], [2.381, 4.015, 20.886], [9.38, 1.294, 20.693], [5.882, 7.791, 22.273], [9.38, 7.792, 22.273], [7.714, 4.727, 15.247], [5.96, 8.825, 15.054], [6.077, 1.458, 13.921], [0.614, 9.526, 17.379], [5.823, 1.151, 18.651], [0.67, 0.738, 14.239], [9.393, 0.174, 16.989], [9.127, 9.637, 12.565], [0.037, 4.684, 13.302], [4.233, 2.341, 17.846], [1.832, 1.826, 15.549], [3.596, 3.846, 13.466], [3.004, 4.193, 10.129], [9.742, 2.088, 14.04], [9.418, 3.126, 17.29], [4.387, 1.872, 12.771]]}, "structure_after_r2SCAN": {"cell_angstrom": [10.5, 10.5, 28.0], "elements": "Si Si Si Si O Si O O O O O O O O Si O Si O O O O Si Si O Si O Si Si O Si O Si O O Si O O Si Si O Si O O O Si O Si O O O O O O O O Si O O O Si O O O O O O Si O O O Si O O O O Hf Hf Hf O O Hf O Hf O Hf O O Hf O O Hf Hf O O Hf Hf O O Hf Hf O O O O Hf O O Hf O Hf O O Hf O O O O O O O Hf O O O O Hf Hf O O O O O Hf Hf O O O O O O O O Hf Hf O Mg Mg Mg Mg O O O Mg O Mg Mg O Mg O O", "tags": "1011010101001010100110011001000000101001000111001101111100101101010111101222222221111221111221211111112211122121212122121112112122111222121222221111111111111111", "positions_angstrom": [[3.968, 1.362, 11.254], [0.029, 0.477, 6.288], [4.2, 2.97, 16.429], [1.246, 1.087, 9.883], [0.359, 4.674, 5.649], [9.029, 2.378, 11.054], [9.82, 3.483, 7.671], [7.996, 1.156, 11.485], [0.684, 6.24, 7.859], [6.71, 9.17, 11.355], [0.181, 1.954, 5.637], [3.672, 9.9, 7.94], [0.109, 7.447, 10.096], [10.15, 7.222, 5.66], [4.441, 3.861, 9.58], [7.643, 7.976, 5.738], [10.347, 6.074, 9.235], [6.54, 6.491, 7.536], [8.519, 3.264, 5.368], [4.431, 10.123, 10.783], [3.167, 6.256, 13.969], [5.299, 6.483, 8.548], [2.772, 0.63, 7.339], [4.559, 7.687, 12.093], [8.06, 10.036, 11.331], [7.267, 3.893, 7.59], [9.726, 9.904, 8.809], [4.614, 6.325, 13.141], [4.418, 3.445, 8.04], [9.18, 8.419, 6.165], [9.658, 9.838, 5.489], [4.358, 3.107, 6.469], [4.987, 6.878, 5.457], [2.139, 1.494, 8.567], [1.854, 4.857, 11.016], [1.559, 10.446, 6.497], [3.559, 8.423, 15.386], [0.732, 6.16, 6.229], [6.57, 6.749, 5.948], [5.131, 8.004, 9.188], [3.713, 6.039, 6.12], [9.44, 8.628, 7.784], [3.912, 6.239, 7.724], [4.767, 2.392, 10.282], [3.956, 9.1, 9.343], [5.87, 6.783, 14.092], [8.556, 4.02, 8.545], [9.779, 0.637, 7.733], [1.132, 2.608, 17.404], [1.376, 8.765, 12.136], [2.232, 6.563, 5.727], [-0.056, 1.892, 10.367], [5.369, 5.235, 9.614], [5.371, 9.865, 13.456], [8.276, 3.207, 9.894], [1.534, 7.818, 10.848], [7.074, 5.351, 5.297], [8.817, 5.601, 8.868], [9.333, 3.117, 12.416], [9.993, 3.36, 6.06], [0.442, 4.871, 10.173], [2.374, 1.16, 11.044], [3.708, 4.437, 5.772], [0.635, 10.086, 9.609], [3.584, 1.677, 6.38], [1.692, 4.104, 12.417], [7.146, 3.866, 5.966], [2.194, 6.414, 11.27], [2.595, 8.455, 9.802], [8.516, 9.852, 9.804], [5.276, 9.118, 12.052], [5.812, 2.971, 5.736], [4.022, 7.245, 18.035], [0.169, 6.24, 22.502], [7.172, 6.24, 22.495], [3.672, 10.121, 21.024], [5.421, 2.286, 22.125], [7.172, 10.123, 21.026], [5.421, 3.756, 20.732], [8.924, 6.285, 20.539], [8.921, 2.285, 22.131], [6.888, 2.017, 17.969], [3.594, 9.099, 17.282], [3.643, -0.183, 18.92], [0.148, 9.427, 13.511], [5.423, 6.284, 20.539], [8.922, 3.757, 20.741], [2.021, 1.189, 18.428], [4.691, 4.877, 12.5], [3.571, 4.963, 18.95], [7.982, 6.345, 14.782], [7.172, 4.871, 21.022], [7.168, 3.433, 22.552], [1.738, 5.511, 16.548], [0.172, 4.873, 21.027], [7.136, 2.935, 16.135], [2.038, 0.07, 16.746], [7.205, 4.951, 18.936], [0.053, 4.158, 16.701], [2.068, 7.139, 15.352], [0.173, 5.279, 18.757], [6.852, 7.104, 17.732], [1.918, 1.037, 20.542], [1.92, 9.009, 20.741], [8.711, 1.211, 18.373], [0.482, 8.311, 15.077], [1.733, 7.989, 17.438], [0.17, 10.123, 21.028], [5.423, 1.034, 20.542], [5.415, 5.722, 18.316], [1.918, 6.288, 20.544], [5.134, 4.28, 16.854], [3.672, 4.872, 21.023], [9.257, 8.131, 18.01], [3.673, 6.238, 22.497], [3.028, 3.113, 15.308], [8.92, 9.008, 20.736], [3.672, 3.431, 22.55], [5.52, 9.596, 16.818], [5.422, 9.006, 20.735], [7.535, 9.018, 17.216], [7.265, 10.223, 18.918], [7.597, 8.314, 15.337], [0.171, 0.991, 22.502], [7.62, 1.705, 14.662], [8.735, 6.29, 18.38], [1.921, 2.285, 22.128], [0.219, 0.155, 18.858], [7.17, 8.682, 22.552], [0.168, 8.683, 22.553], [9.441, 6.151, 13.57], [0.117, 3.409, 14.886], [2.102, 6.24, 18.43], [1.92, 7.536, 22.129], [3.672, 8.68, 22.551], [0.172, 3.434, 22.555], [5.301, 2.063, 15.637], [7.172, 0.991, 22.501], [9.195, 5.75, 16.492], [3.671, 0.989, 22.496], [1.922, 3.758, 20.738], [8.921, 1.036, 20.545], [5.422, 7.534, 22.125], [8.92, 7.535, 22.125], [7.309, 4.55, 15.077], [5.58, 8.567, 14.968], [5.812, 1.234, 13.961], [0.19, 9.339, 17.205], [5.412, 0.918, 18.512], [0.427, 0.728, 14.134], [8.957, -0.015, 16.842], [9.0, 9.475, 12.488], [-0.098, 4.514, 13.215], [3.812, 2.144, 17.78], [1.513, 1.779, 15.467], [3.41, 3.719, 13.413], [2.945, 4.184, 10.053], [9.401, 2.011, 14.049], [9.012, 2.927, 17.178], [4.287, 1.777, 12.75]]}, "notes_on_the_results": {"known_limit": "The melt's height was fixed by an assumed volume for each oxide, mostly near its crystal's, so the added thickness largely repeats that input, and says little about which volumes suit a glass. Also, the blank's own HfO₂ opens about two Si–O–Si bridges a cell, and leaves about four more oxygens on one Si, so a gain in bridges against the blank needn't mean that a layer makes any. "}, "run_times": ["melt and quench of 2 cells with the learned potential PET-MAD, 64 runs (160 atoms): 1,959 to 4,689 s each on 4 vCPUs (AMD EPYC, Intel Xeon).", "r²SCAN relaxation, 128 runs (160 atoms): 95 to 532 s each on 16 vCPUs (AMD EPYC, Intel Xeon).", "HSE06 single point, 4 runs (160 atoms): 400 to 609 s each on 16 vCPUs (AMD EPYC, Intel Xeon)."]}